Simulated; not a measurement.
{"material": "amorphous SiO₂/largely crystalline HfO₂ with an oxide layer of 75% Sr and 25% La", "family": "dipole layers between amorphous silica and largely crystalline hafnia", "design": {"dopant": "La", "codopant": "Sr", "share": 75}, "added_cations_1e14_per_cm2": {"La": 1.81, "Sr": 5.44}, "method": "Learned potentials made this structure. NEP89 quenched the two films, and PET-MAD relaxed them, and then, with every mass set to 25 u, melted the middle of the stack at 5000 K, held it at 3200 K for 4.5 ps, cooled it to 1400 K in 9 ps and then to 100 K, and relaxed it. r²SCAN at 500 eV (PAW, Γ point, dipole correction) then relaxed it for up to 12 steps, towards 0.12 eV/Å. Atoms tagged 0 stayed where the potentials put them, and those tagged 2 moved as one body. The undoped stacks' and crystalline oxides' values were calculated beforehand in the DFT code, with the same PAW files. A threshold shift is the vacuum step of a blank, which is the same stack with a layer of HfO₂, less this stack's.", "check_against_measurements": "This method missed its check: for six elements, differences between mean shifts were 0.32 V off, where 0.25 was allowed and predicting no change gives 0.44. That supports a large change's direction, and not its size. The other quantities are unchecked. Measured with Sr alone, in other stacks: the most negative of five caps of unknown dose (Kirsch et al., Applied Physics Letters, 2008), whose shifts were 0.25 to 0.6 V in size (Sivasubramani et al., VLSI Symposium 2007).", "limits": "There is no silicon channel, gate metal or fixed charge, and the layer was put at the interface by hand. The potentials have no explicit long-range electrostatics. PET-MAD's energies favour large dipoles more than r²SCAN's do, so it probably exaggerates differences between layers. The slab's free faces can set its gap. The melt's height is fixed by an assumed volume for each oxide, which the added thickness mostly repeats.", "note": "This is one small glass. Its step scatters from glass to glass by 0.6 to 1.2 V, depending on the layer, so only the mean of many is a prediction. A state's shares are as the DFT code divides it among the atoms, and another division would give other shares.", "zero_of_the_shifts": "The blank only adds HfO₂ to HfO₂, which should shift nothing, yet its vacuum step lies 0.26 ± 0.05 V from that of the stack with no layer, for an unknown cause. So the zero of these shifts is unsure by about that much, and those from the blank were mostly more negative than the measured ones.", "threshold_shift_of_all_cells_V": {"mean": -1.017, "standard_error": 0.077, "cells": 128, "mean_from_the_stack_with_no_layer": -0.752}, "r2SCAN": {"vacuum_step_hafnia_less_silica_eV": 0.126, "slab_gap_eV": 3.714, "highest_filled_state_shares": {"Si": 0.0, "O": 0.95, "Hf": 0.05, "Sr": 0.0, "La": 0.0}, "lowest_empty_state_shares": {"Si": 0.19, "O": 0.69, "Hf": 0.01, "Sr": 0.11, "La": 0.0}, "threshold_shift_V": -1.669, "largest_force_left_eV_per_angstrom": 0.08, "dopants": {"La": {"effective_coordination_number": 5.25, "oxygen_bond_angstrom": 2.431, "share_of_its_oxygens_on_Si": 0.5, "share_of_its_oxygens_on_Hf": 0.5}, "Sr": {"effective_coordination_number": 4.15, "oxygen_bond_angstrom": 2.479, "share_of_its_oxygens_on_Si": 0.52, "share_of_its_oxygens_on_Hf": 0.48}}, "Si_O_Si_bridges": 42, "oxygens_on_one_Si": 12, "O_O_bonds": 0}, "structure_from_the_learned_potentials": {"cell_angstrom": [10.5, 10.5, 29.0], "elements": "Si O Si Si Si O O O O Si O O Si O O O O O Si O O Si O O Si Si O Si O Si O O O O Si O O Si O Si O O O Si Si O Si Si Si O Si O O O Si O O O O O O O O Si O O O O O Si O O Hf O Hf O O O O O O Hf O O O Hf Hf O Hf O O Hf Hf Hf O O Hf O Hf O O Hf Hf Hf O Hf O O O Hf O O Hf Hf Hf O O O O O O Hf O O Hf O O O O O O O O O O Hf O O Hf Hf O O O O Sr Sr Sr Sr La O O Sr O O La O O O Sr O O", "tags": "00001001110001000001110011011001110110111000011011000011100110111100100022121212221221212222211121112112212222112212212112211122222111111211111111111111111111111", "positions_angstrom": [[8.664, 9.329, 6.136], [10.185, 8.838, 6.076], [7.684, 6.596, 5.99], [7.259, 2.282, 8.416], [9.019, 7.766, 10.996], [2.057, 10.131, 6.058], [5.978, 1.662, 7.622], [0.416, 4.742, 9.832], [4.205, 7.298, 11.983], [2.748, 2.366, 9.004], [9.453, 3.037, 5.143], [3.985, 9.291, 7.533], [4.941, 5.082, 6.163], [0.096, 10.145, 10.055], [10.035, 4.465, 7.392], [1.264, 8.725, 8.121], [8.048, 9.364, 7.657], [1.68, 3.224, 8.189], [7.469, 8.053, 8.456], [3.21, 1.908, 12.8], [3.574, 7.329, 9.395], [3.262, 1.887, 14.492], [6.226, 5.941, 5.646], [8.746, 0.332, 5.526], [5.247, 4.378, 9.081], [4.765, 5.693, 11.939], [8.416, 2.32, 7.3], [10.207, 10.358, 11.648], [4.184, 3.132, 9.316], [5.539, 1.998, 6.076], [4.389, 0.881, 5.806], [8.542, 4.38, 13.218], [10.268, 7.496, 9.964], [7.508, 1.602, 9.817], [3.386, 0.126, 6.847], [2.245, 1.847, 10.452], [4.336, 2.918, 15.103], [2.026, 5.938, 6.01], [9.637, 8.866, 12.031], [3.479, 8.115, 10.828], [6.766, 3.819, 8.887], [6.88, 1.986, 5.153], [7.811, 8.13, 5.388], [4.512, 8.522, 8.834], [0.859, 4.606, 8.306], [9.076, 0.939, 11.998], [1.766, 1.899, 12.029], [1.22, 8.806, 6.5], [8.069, 0.965, 13.401], [5.158, 5.276, 10.414], [9.922, 4.499, 5.763], [8.8, 5.603, 5.368], [1.813, 5.718, 7.611], [5.887, 7.891, 8.315], [7.758, 5.759, 13.104], [0.743, 3.092, 12.326], [8.575, 6.46, 11.805], [4.932, 5.23, 7.766], [3.539, 5.602, 5.544], [1.914, 8.487, 10.895], [1.068, 0.41, 12.371], [0.9, 5.006, 5.247], [4.442, 9.383, 10.275], [0.796, 8.726, 9.654], [7.796, 8.21, 10.032], [6.154, 5.596, 12.748], [4.967, 3.49, 5.852], [1.839, 7.519, 5.757], [3.72, 0.387, 14.907], [8.409, 1.913, 5.729], [7.998, 6.759, 7.604], [3.024, 1.074, 8.091], [6.251, 5.228, 22.331], [7.363, 3.478, 22.041], [4.74, 0.193, 19.702], [10.084, 10.476, 21.843], [1.739, 2.18, 14.978], [7.693, 1.729, 23.855], [6.447, 3.997, 17.949], [4.884, 1.725, 23.807], [10.083, 3.471, 21.839], [3.587, 10.475, 23.43], [0.816, 3.196, 18.131], [2.114, 10.474, 22.038], [7.364, 10.48, 22.042], [2.078, 8.316, 18.37], [0.999, 1.725, 22.32], [3.38, 3.698, 18.66], [1.001, 8.725, 22.323], [2.442, 8.726, 23.853], [2.442, 1.728, 23.846], [8.839, 3.475, 23.428], [1.001, 5.224, 22.321], [1.795, 4.956, 18.446], [8.55, 7.59, 17.023], [6.125, 8.818, 20.187], [6.252, 8.729, 22.329], [5.732, 5.318, 20.217], [9.897, 6.86, 19.813], [8.764, 0.311, 18.525], [4.835, 10.478, 21.847], [4.953, 7.185, 19.659], [0.26, 6.745, 15.996], [8.838, 10.478, 23.43], [7.695, 5.226, 23.857], [2.183, 1.779, 18.718], [10.136, 1.726, 23.8], [4.885, 5.227, 23.806], [2.113, 6.975, 22.039], [6.248, 1.728, 22.33], [6.104, 1.857, 20.191], [3.795, 0.976, 17.802], [3.587, 6.974, 23.431], [3.585, 3.475, 23.43], [10.223, 10.25, 19.665], [10.082, 6.974, 21.839], [4.885, 8.725, 23.803], [0.623, 1.517, 20.17], [2.442, 5.225, 23.852], [1.238, 10.315, 18.189], [3.385, 1.602, 20.249], [8.841, 6.976, 23.431], [7.695, 8.732, 23.857], [9.221, 5.131, 16.4], [5.192, 3.528, 19.531], [8.56, 5.493, 19.247], [4.834, 6.976, 21.846], [10.137, 5.223, 23.796], [4.834, 3.476, 21.848], [2.114, 3.477, 22.035], [10.137, 8.721, 23.799], [1.681, 5.234, 16.498], [0.897, 8.54, 20.144], [3.205, 6.535, 18.785], [3.73, 8.944, 19.32], [8.206, 8.561, 15.064], [0.761, 5.281, 20.208], [7.363, 6.979, 22.046], [7.448, 9.125, 18.281], [7.639, 5.683, 17.548], [0.634, 5.806, 14.256], [8.859, 8.564, 19.712], [6.083, 0.073, 18.272], [6.237, 7.168, 18.103], [1.318, 10.231, 15.491], [5.383, 1.262, 11.209], [3.511, 5.136, 15.072], [1.191, 5.542, 11.95], [10.242, 3.558, 14.885], [8.958, 1.602, 14.588], [1.948, 8.062, 16.406], [9.006, 3.28, 11.021], [0.551, 6.834, 18.163], [10.163, 8.52, 15.065], [5.58, 1.024, 16.254], [7.062, 9.605, 16.281], [7.728, 9.901, 13.662], [6.764, 1.754, 12.937], [9.241, 3.083, 19.536], [7.709, 6.767, 14.353], [3.532, 4.947, 12.594]]}, "structure_after_r2SCAN": {"cell_angstrom": [10.5, 10.5, 29.0], "elements": "Si O Si Si Si O O O O Si O O Si O O O O O Si O O Si O O Si Si O Si O Si O O O O Si O O Si O Si O O O Si Si O Si Si Si O Si O O O Si O O O O O O O O Si O O O O O Si O O Hf O Hf O O O O O O Hf O O O Hf Hf O Hf O O Hf Hf Hf O O Hf O Hf O O Hf Hf Hf O Hf O O O Hf O O Hf Hf Hf O O O O O O Hf O O Hf O O O O O O O O O O Hf O O Hf Hf O O O O Sr Sr Sr Sr La O O Sr O O La O O O Sr O O", "tags": "00001001110001000001110011011001110110111000011011000011100110111100100022121212221221212222211121112112212222112212212112211122222111111211111111111111111111111", "positions_angstrom": [[8.664, 9.329, 6.136], [10.185, 8.838, 6.076], [7.684, 6.596, 5.99], [7.259, 2.282, 8.416], [9.053, 7.662, 10.951], [2.057, 10.131, 6.058], [5.978, 1.662, 7.622], [0.472, 4.75, 9.844], [4.065, 7.164, 11.954], [2.745, 2.356, 9.002], [9.453, 3.037, 5.143], [3.985, 9.291, 7.533], [4.941, 5.082, 6.163], [0.07, 10.119, 10.02], [10.035, 4.465, 7.392], [1.264, 8.725, 8.121], [8.048, 9.364, 7.657], [1.68, 3.224, 8.189], [7.469, 8.053, 8.456], [3.353, 1.717, 12.674], [3.563, 7.313, 9.339], [3.467, 1.56, 14.368], [6.226, 5.941, 5.646], [8.746, 0.332, 5.526], [5.23, 4.36, 9.08], [4.792, 5.624, 11.968], [8.416, 2.32, 7.3], [10.231, 10.264, 11.628], [4.167, 3.123, 9.298], [5.539, 1.998, 6.076], [4.389, 0.881, 5.806], [8.47, 4.082, 12.963], [10.235, 7.451, 9.837], [7.542, 1.596, 9.81], [3.386, 0.126, 6.847], [2.196, 1.796, 10.404], [4.57, 2.528, 15.006], [2.026, 5.938, 6.01], [9.723, 8.748, 11.964], [3.438, 8.047, 10.796], [6.75, 3.809, 8.866], [6.88, 1.986, 5.153], [7.811, 8.13, 5.388], [4.512, 8.522, 8.834], [0.859, 4.606, 8.306], [9.077, 0.82, 12.008], [1.858, 1.76, 12.01], [1.22, 8.806, 6.5], [8.225, 0.709, 13.507], [5.101, 5.243, 10.414], [9.922, 4.499, 5.763], [8.8, 5.603, 5.368], [1.813, 5.718, 7.611], [5.887, 7.891, 8.315], [7.846, 5.532, 12.999], [0.879, 2.974, 12.357], [8.65, 6.356, 11.77], [4.932, 5.23, 7.766], [3.539, 5.602, 5.544], [1.883, 8.438, 10.852], [1.113, 0.297, 12.321], [0.9, 5.006, 5.247], [4.438, 9.323, 10.303], [0.763, 8.692, 9.632], [7.795, 8.155, 10.038], [6.228, 5.644, 12.672], [4.967, 3.49, 5.852], [1.839, 7.519, 5.757], [3.922, 0.027, 14.621], [8.409, 1.913, 5.729], [7.998, 6.759, 7.604], [3.024, 1.074, 8.091], [6.705, 4.902, 22.115], [7.817, 3.152, 21.824], [5.192, -0.133, 19.459], [10.538, 10.15, 21.627], [1.956, 1.811, 14.88], [8.147, 1.403, 23.638], [6.773, 3.668, 17.764], [5.338, 1.4, 23.59], [10.537, 3.145, 21.622], [4.041, 10.149, 23.213], [1.201, 2.851, 17.872], [2.569, 10.149, 21.821], [7.818, 10.154, 21.825], [2.51, 7.979, 18.167], [1.453, 1.399, 22.104], [3.767, 3.381, 18.302], [1.455, 8.399, 22.106], [2.896, 8.4, 23.636], [2.896, 1.402, 23.63], [9.293, 3.15, 23.211], [1.455, 4.898, 22.105], [2.16, 4.621, 18.164], [9.03, 7.252, 16.879], [6.562, 8.496, 19.941], [6.706, 8.404, 22.113], [6.085, 4.961, 20.006], [10.315, 6.515, 19.626], [9.23, -0.053, 18.289], [5.289, 10.152, 21.63], [5.342, 6.829, 19.456], [0.528, 6.487, 15.881], [9.292, 10.152, 23.213], [8.149, 4.901, 23.64], [2.612, 1.469, 18.477], [10.59, 1.4, 23.583], [5.339, 4.901, 23.589], [2.567, 6.649, 21.822], [6.702, 1.403, 22.114], [6.571, 1.548, 19.998], [4.157, 0.498, 17.583], [4.041, 6.649, 23.214], [4.039, 3.149, 23.213], [10.676, 9.906, 19.454], [10.536, 6.648, 21.623], [5.339, 8.399, 23.586], [1.118, 1.184, 19.943], [2.896, 4.899, 23.635], [1.65, 9.973, 17.977], [3.951, 1.436, 19.949], [9.295, 6.65, 23.214], [8.149, 8.406, 23.64], [9.576, 4.739, 16.435], [5.501, 3.138, 19.395], [8.929, 5.156, 19.183], [5.288, 6.65, 21.63], [10.591, 4.898, 23.58], [5.288, 3.15, 21.631], [2.568, 3.151, 21.818], [10.591, 8.395, 23.582], [2.029, 4.935, 16.191], [1.347, 8.203, 19.93], [3.643, 6.188, 18.478], [4.158, 8.599, 19.144], [8.474, 8.146, 14.993], [1.213, 4.942, 19.978], [7.817, 6.653, 21.83], [7.841, 8.818, 18.167], [7.973, 5.291, 17.493], [0.494, 5.516, 14.139], [9.304, 8.235, 19.536], [6.581, -0.125, 18.088], [6.64, 6.819, 17.927], [1.544, 9.905, 15.381], [5.57, 1.113, 11.379], [4.195, 4.8, 15.265], [1.405, 5.402, 12.039], [10.544, 3.286, 14.886], [9.15, 1.371, 14.633], [2.272, 7.752, 16.208], [9.254, 3.172, 10.92], [0.978, 6.494, 17.984], [10.441, 8.216, 14.889], [5.878, 0.527, 15.943], [7.216, 9.034, 16.191], [8.023, 9.615, 13.714], [6.76, 1.322, 13.302], [9.649, 2.737, 19.353], [7.886, 6.354, 14.38], [3.715, 4.788, 12.764]]}, "run_times": ["melt and quench of 2 cells with the learned potential PET-MAD, 64 runs (161 atoms): 2,054 to 5,359 s each on 4 vCPUs (AMD EPYC, Intel Xeon).", "r²SCAN relaxation, 128 runs (161 atoms): 134 to 1,491 s each on 16 vCPUs (AMD EPYC, Intel Xeon).", "HSE06 single point, 4 runs (161 atoms): 350 to 534 s each on 16 vCPUs (AMD EPYC)."]}